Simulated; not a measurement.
{"formula": "Ca5Mn4O9", "space_group": "Cm", "property": "refractive index and optical absorption", "method": {"name": "r²SCAN+U by independent particles, moved to HSE06's gap, without excitons, local fields, phonons or spin–orbit coupling", "program": "dft", "known_error": "We have no test on magnets, and in our tests on 54 other crystals with direct gaps over 1.2 eV, it missed the refractive index measured below the gap by 3% on average."}, "notes": ["In a magnet one shift for all transitions is crude, and those within an ion's own shell, which colour many such crystals, are missing.", "The onsets share the error of HSE06's gap. In our tests on eight chalcogenides of divalent manganese, HSE06 missed the measured gap by 0.3 eV on average, and was about 1 eV too narrow in the one oxide.", "The remaining notes are on the crystal's structure and ground state.", "In our tests on oxides of divalent Mn or Ni, the gap in r²SCAN with a U was mostly too narrow, by up to 1.8 eV.", "r²SCAN+U can choose the wrong magnetic order, or give one to a crystal that really has none."], "values": {"refractive_index_at_long_wavelengths": 1.93, "electronic_permittivity": 3.73, "refractive_index_at_589_nm": 1.97, "refractive_index_at_589_nm_by_polarisation": {"at 25° from a": 1.96, "at 60° from c": 1.97, "at 6° from b": 1.97}, "birefringence_at_long_wavelengths": 0.011, "birefringence_at_589_nm": 0.012, "abbe_number": 34, "onset_of_direct_absorption_at_1_per_μm_eV": 4.48, "onset_above_band_gap_eV": 0.6, "onset_of_direct_absorption_at_10_per_μm_eV": 5.47, "direct_absorption_at_589_nm_per_μm": 0, "efficiency_of_an_ideal_solar_cell_0.5_μm_thick_by_direct_absorption_percent": 0.0}, "structure": {"cell": {"a": 16.954, "b": 3.294, "c": 9.803, "beta": 124.84}, "sites": [["Ca", "2a", 0, 0, 0], ["Ca", "2a", 0.0027, 0, 0.6564], ["Ca", "2a", 0.329, 0, 0.6568], ["Ca", "2a", 0.3363, 0, 0.3228], ["Ca", "2a", 0.6696, 0, 0.9913], ["Mn", "2a", 0.0041, 0, 0.326], ["Mn", "2a", 0.3332, 0, 0.9908], ["Mn", "2a", 0.6665, 0, 0.6558], ["Mn", "2a", 0.6675, 0, 0.3265], ["O", "2a", 0.163, 0, 0.486], ["O", "2a", 0.1682, 0, 0.1654], ["O", "2a", 0.171, 0, 0.8208], ["O", "2a", 0.5008, 0, 0.826], ["O", "2a", 0.5024, 0, 0.1696], ["O", "2a", 0.5061, 0, 0.4901], ["O", "2a", 0.829, 0, 0.8291], ["O", "2a", 0.8309, 0, 0.4879], ["O", "2a", 0.838, 0, 0.1529]], "relaxed_in": "r²SCAN+U (U = 1.7 eV on Mn)", "starting_structure": "a calculated one from the Materials Project"}, "ground_state": {"method": "r²SCAN+U", "program": "dft", "energy_above_hull_meV_per_atom": 24, "magnetic_order": "antiferromagnetic"}, "notes_on_the_results": {"notes": ["Every transition is moved up by 0.84 eV, which makes the least direct gap 3.92 eV, as in HSE06. The band gap in HSE06 is 3.88 eV, and without phonons nothing is absorbed between the two.", "The transition across r²SCAN+U's least direct gap is forbidden or nearly so: its Kane energy 2|p|²/m is under 0.01 eV. The first transition at that point whose mean Kane energy is 1 eV or more lies 1.44 eV higher.", "Direct absorption that is under 1 per μm, but can still matter in a thick piece, begins at the least direct gap of 3.92 eV.", "Some polarisation reaches 1 per μm at 4.44 eV, and at 4.53 eV all of them do, a spread of 0.09 eV.", "Up to 11 eV, the mean ε₂, smoothed, has peaks of 4.3 at 6.8 eV and 4.5 at 8.1 eV."]}, "run_times": {"this_property": ["HSE06 single point with band energies (36 atoms, 12 k-points, bands at 3 k-points, spin-polarised): 16 min on 16 vCPUs (AMD EPYC).", "r²SCAN+U single point with independent-particle optics, 2 runs (36 atoms, 96 k-points, spin-polarised): 3.0 min (1 k-point for the optics, 145 empty bands) and 69 min (190 empty bands) on 16 vCPUs (Intel Xeon).", "Together these used 24 vCPU-hours."]}}